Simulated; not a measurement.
{"fragment": "NH2", "formula": "H2N", "covered_by": "(EtCp)*, 4 in the cell, or 2.3 a nm²", "abbreviations": {"EtCp": "ethylcyclopentadienyl, C7H9"}, "face": "Mo(110)", "about": "Part of a network of reactions for the thermal atomic layer deposition of Mo on itself. The slab was cut from the crystal at rev-vdW-DF2's lattice (a = 3.149 Å), and is 6.7 Å thick, with its lowest 50% of atoms held. In rev-vdW-DF2's tests of this slab with Cl, CO and an adatom, a finer k-mesh than the energies' moved an energy of adsorption by up to 0.03 eV (1.5%), a wider cell (where the site was the same) by 0.02 eV (0.8%), and more held layers by 0.02 eV (0.9%), where the percentages are of those energies' mean size. ", "method": "Plane-wave PAW DFT in our DFT code. rev-vdW-DF2 made the structures and vibrations, from starts that learned potentials proposed, and r²SCAN+rVV10, optB88-vdW and RPBE are single points on those structures. optB88-vdW is close kin to rev-vdW-DF2, so their agreement shows little. RPBE has no dispersion, so it binds large fragments too weakly, to the slab and to each other. A star marks what is adsorbed. Energies are electronic, with no zero-point energy unless they say so. PET-MAD ran with D3 dispersion. The slab is Mo100, with its lowest 50 atoms held, in a cell of 1.75 nm² by 25 Å, with a dipole correction. Its k-mesh is 2×2 shifted for structures and 3×3 for energies, which are extrapolated from a Gaussian smearing of 0.2 eV. Each energy had a search for lower electronic states. rev-vdW-DF2's also tested for a magnet, and the other methods have spin only where it found one. In a bond or a structure the slab's atoms are marked (s) and the layer's (l), and z is from the slab's highest atom under the layer alone. Atoms count as bonded within 1.22 times the sum of their covalent radii plus 0.1 Å, and hollows of different stacking aren't told apart. Wavenumbers are with the slab held still, so by the reduced mass the stretch of a bond to one of its atoms is too low, by up to about half where that atom is much the lighter. The layer is held still too, so the stretch of a heavy atom's bond to one of its light atoms can be several times too low. The layer's copies are spectators, and whatever the equation names is added to them. Every structure has that same count, which stay whole on the slab but are arranged anew, and its energy is taken against the layer alone, as its own search arranged it, which needn't be the lowest way. What is added can squeeze the spectators into the rest of a small cell, which can cost more than on a wide face at this coverage. Only a metal atom that is added, bare or in a complex, may bond to spectators, and not if one of its ligands is their like. Any other bond to one counts as another species, and so as another step. Whether such a layer would form, or last at a process's temperature, isn't tested here.", "the_layer_alone_in_rev-vdW-DF2": {"copies_by_their_bonds": {"C to 1 Mo; C to 2 Mo (×4)": 3, "C to 1 Mo (×2); C to 2 Mo; C to 3 Mo (×2)": 1}}, "known_errors": ["Against 9 binding energies of H, O and small molecules on Ru, Rh and Ir, derived from measurements, the mean absolute error was 0.33 eV (29% of the mean size) in rev-vdW-DF2, 0.49 (43%) in r²SCAN+rVV10, 0.33 (29%) in optB88-vdW and 0.29 (25%) in RPBE. In rev-vdW-DF2, all of them were too strong. RPBE's error is mostly that of NH₃ and two alkanes, which it binds too weakly or not at all. In rev-vdW-DF2, 7 differences between them of over 0.2 eV (0.61 on average) were 25% off, and 100% had the right sign. So rev-vdW-DF2 missed our pass mark (0.2 eV and 25%, with differences under 50% off and 85% right in sign). Trends between faces are barely tested. No measured case had a halogen, a precursor or a large ligand, or was on Mo or a compound.", "That check is of clean faces. Among spectators only two values were checked, water's binding among O on Ru and CO's barrier to burning among O on Rh (with 0.44 of a layer, against the measured 0.5), and the mean absolute error was 0.18 eV (20% of the mean size) in rev-vdW-DF2, 0.33 (37%) in r²SCAN+rVV10, 0.18 (21%) in optB88-vdW and 0.27 (30%) in RPBE. These are too few for a pass.", "A lower arrangement may exist. A fragment that is no step's reactant has seldom had such a start.", "Of 161 random states and tops on covered faces, a search twice as long from another seed found one lower by over 0.1 eV for 29 (18%), by 1.12 eV at most, and only a higher one for 25. It found one for 1 of the 2 that had none.", "In 14 random cases with no spin in the narrower cells, VASP's r²SCAN+rVV10 gave the saddles' heights over their two ends within 0.008 eV of this program's on average (1.0% of their mean size), and 0.04 eV at worst."], "search": "The learned potential PET-MAD relaxed 69 starts, and then 32 changes to the lowest. Some were set aside, as a spectator broke up (7 starts). Another learned potential relaxed the lowest again. DFT relaxed 4 of the proposed structures.", "reaction": "NH3(g) → NH2* + 0.5 H2(g)", "its_energy_eV": {"covered": {"rev-vdW-DF2": -0.94, "r²SCAN+rVV10": -1.05, "optB88-vdW": -0.99, "RPBE": -0.04, "range": "1.01 eV, 134% of their mean size (0.11 eV without RPBE)", "signs": "agree"}, "clean": {"rev-vdW-DF2": -1.24, "r²SCAN+rVV10": -1.3, "optB88-vdW": -1.27, "RPBE": -0.73}}, "rise_from_the_clean_face_eV": {"rev-vdW-DF2": 0.3, "r²SCAN+rVV10": 0.26, "optB88-vdW": 0.28, "RPBE": 0.69, "range": "0.43 eV, 112% of their mean size (0.04 eV without RPBE)", "signs": "agree"}, "in_rev-vdW-DF2": {"bonded": "N to 2 Mo", "bonded_on_the_clean_face": "N to 2 Mo", "bonds_to_the_slab_Å": {"N1–Mo(s)": [2.14, 2.2]}, "own_bonds_Å": {"N1–H2": 1.03, "N1–H3": 1.03}, "bader_charge_e": -0.51, "bader_charges_e": {"N1": -1.17, "H2": 0.33, "H3": 0.32}, "work_function_eV": {"the_layer_alone": 3.34, "with_it": 3.33}, "wavenumbers_cm-1": "181 361 480 605 677 728 1489 3291 3365", "to_the_nearest_spectators_Å": ["H3–H(l) 2.03", "H3–H(l) 2.24", "H3–H(l) 2.41"], "structure_Å": "N1 0.00 0.00 1.68; H2 -0.08 0.90 2.16; H3 0.00 -0.73 2.40; Mo(s) -1.17 -0.14 -0.11; Mo(s) 1.54 -0.26 0.13; H(l) 1.59 -1.98 2.60; H(l) -0.65 -2.87 2.32; H(l) -2.31 -1.41 2.48"}, "notes": ["Some of the clean face's values are from a cell of another width."], "run_times": ["a search for a fragment's layers with the learned potential PET-MAD (244 atoms): 8,285 s on 16 vCPUs (AMD EPYC).", "anneals by molecular dynamics, and relaxations with a learned potential, and not DFT (164 atoms): 132 s on one shared H100.", "relaxations with a learned potential, and not DFT, 2 runs (164 to 167 atoms): 2 s each on one shared H100.", "rev-vdW-DF2 relaxation of a slab in our DFT code, 9 runs (164 to 167 atoms): 315 to 925 s each on 16 vCPUs (AMD EPYC, Intel Xeon).", "a run of our DFT code that needed more memory, 2 runs (164 to 167 atoms): 347 to 372 s each on 16 vCPUs (AMD EPYC).", "rev-vdW-DF2 single point on a slab in our DFT code, with a search for lower electronic states, 2 runs (164 to 167 atoms): 299 to 323 s each on 32 vCPUs (AMD EPYC).", "a search for a fragment's poses with the learned potential PET-MAD (103 atoms): 84 s on 16 vCPUs (AMD EPYC).", "a search for a fragment's poses among spectators with the learned potential PET-MAD (167 atoms): 663 s on 16 vCPUs (AMD EPYC).", "rev-vdW-DF2 single point on a slab in our DFT code, with a search for lower electronic states, 2 runs (164 atoms): 218 to 1,869 s each on 16 vCPUs (Intel Xeon).", "r²SCAN+rVV10 single point on a slab in our DFT code, with a search for lower electronic states, 2 runs (164 to 167 atoms): 300 to 633 s each on 16 vCPUs (AMD EPYC, Intel Xeon).", "optB88-vdW single point on a slab in our DFT code, with a search for lower electronic states, 2 runs (164 to 167 atoms): 114 to 138 s each on 16 vCPUs (AMD EPYC).", "RPBE single point on a slab in our DFT code, with a search for lower electronic states, 2 runs (164 to 167 atoms): 340 to 348 s each on 16 vCPUs (Intel Xeon).", "rev-vdW-DF2 force constants of an adsorbate by finite differences in our DFT code (167 atoms): 1,995 s on 16 vCPUs (Intel Xeon)."]}